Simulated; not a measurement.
{"formula": "YMgBi2", "space_group": "P4/nmm", "property": "optical response and colour of a metal", "method": {"name": "r²SCAN+rVV10", "program": "dft", "known_error": "In our tests on 21 metals, its reflectance near 633 nm missed the measured one by 4 percentage points in the median, but by 19 to 28 in copper, TiN and AuAl₂, and in an earlier test by 38 in VN."}, "notes": ["The spectrum is that of independent particles, without local fields or spin–orbit coupling. The free electrons' damping isn't calculated, but taken as 0.1 eV. The transitions between bands are smeared by 0.1 eV, and their lifetimes, which would smooth peaks and dips, are left out.", "A reflectance is a flat surface's at normal incidence, and the colour is that of its mirror reflection in daylight. They and ε are means over polarisations. The film is free-standing and has that mean ε, and the sunlight is AM1.5G. The sphere is far smaller than the wavelength, and a value for a range is a mean over photon energy.", "These are the figures of the magnetic order that is given, and can change much with that order. The plasma energy and colour can be far off if the moments are false.", "The lowest plasmon is taken as the first energy at which ε₁ rises through zero with an ε₂ under 2, or under 5 if that zero is sharp. The strongest peak of energy loss can lie far higher. Over 8 eV ε₁ often grazes zero, so the plasmon can be many eV wide, and another zero could have counted. Its energy hasn't been tested against measurement.", "The remaining notes are on the crystal's structure and ground state.", "r²SCAN+rVV10 can give a metal moments that are too large, or that the real one lacks, and can choose the wrong order."], "caution": "The crystal's structure or ground state is in some doubt; see the notes after the results.", "structure": {"origin_choice": 2, "cell": {"a": 4.503, "c": 10.906}, "sites": [["Y", "2c", 0.25, 0.25, 0.2815], ["Mg", "2a", 0.75, 0.25, 0], ["Bi", "2b", 0.75, 0.25, 0.5], ["Bi", "2c", 0.25, 0.25, 0.815]], "relaxed_in": "r²SCAN+rVV10", "starting_structure": "a calculated one from the Alexandria database"}, "values": {"unscreened_plasma_energy_of_free_electrons_eV": 4.02, "least_unscreened_plasma_energy_over_polarisations_eV": 1.99, "polarisation_of_plasmon_and_onset": "across c", "lowest_plasmon_eV": 13.68, "interband_onset_eV": null, "reflectance_percent": {"450 nm": 50, "550 nm": 49, "633 nm": 50, "650 nm": 50}, "permittivity_at_633_nm": {"ε1": 7.8, "ε2": 21}, "interband_ε2": {"0.5 eV": 29, "0.75 eV": 27, "1 eV": 23, "1.25 eV": 14, "1.5 eV": 14, "2 eV": 20, "3 eV": 20, "5 eV": 7.4}, "colour_CIELAB": {"L*": 76, "a*": 1, "b*": -1, "C*": 1}, "sunlight_absorbed_by_an_opaque_piece_percent": 47, "daylight_through_a_10_nm_film_percent": 22, "width_of_hyperbolic_range_eV": 0.0, "absorption_of_a_small_sphere_in_water_um2_per_um3": {"400 to 700 nm": 11, "700 to 1350 nm": 6.0}, "mean_interband_ε2_from_800_to_2500_nm": 21}, "ground_state": {"method": "r²SCAN+rVV10", "program": "dft", "energy_above_hull_meV_per_atom": 111, "magnetic_order": "ferromagnetic", "kind_of_order_is_decided_in_this_method": false}, "notes_on_the_results": {"notes": ["The free electrons' plasma energy is 4.02 eV (4.7 across c and 2.0 along c). The plasmon is given for light polarised across c, where the crystal conducts best. That polarisation's ε₁ first rises through zero at 1.33 eV, but with an ε₂ of 16 that is too damped to count as a plasmon. The lowest zero that is sharp, or has little loss, is the plasmon at 13.68 eV.", "Up to 8 eV, the mean ε₂ of the transitions between bands has a local peak of 22 at 3.2 eV. For light polarised across c, the ε₂ of the transitions between bands is already over 1 at 0.3 eV, the lowest energy that is looked at, so no onset is given. A clear window, in which it stays under 1 just above the plasmon, is looked for only where the plasmon lies under 5 eV.", "At 633 nm, depending on the polarisation, it reflects 47% across c and 55% along c, a contrast of 8 points.", "Between 0.5 and 5 eV, a small sphere of it in water absorbs with its most prominent peak at 1.40 eV, where its cross-section for each volume is 7.1 μm² per μm³ and ε is 1.7 + 15i for the polarisation that absorbs most. By 5 eV that cross-section has risen further, to 66. The sphere's plasmon needs ε₁ near −3.5 and a small ε₂.", "From 0.3 eV, the lowest energy that is looked at, to 1.32 eV, ε₁ is negative for one polarisation and positive for another, and that is the widest of several such stretches. But to count as hyperbolic it has to be larger in size than ε₂ in both, and no such range is 0.05 eV wide. Within that stretch it comes nearest at 0.64 eV, where ε is −32 + 39i across c and 21 + 26i along c.", "The remaining notes are on the crystal's structure and ground state.", "The magnetic order is undecided, since a rougher run with opposed spins, which are slight within the atomic spheres, ended near or below parallel spins and wasn't followed up."]}, "run_times": {"this_property": ["r²SCAN+rVV10 single point with independent-particle optics (8 atoms, 384 k-points, 192-point k-mesh for the optics, 123 bands, k·p interpolation between the k-points, spin-polarised): 76 s on 16 vCPUs (Intel Xeon)."]}}